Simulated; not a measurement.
{"formula": "LaMnAl3", "space_group": "Pm-3m", "property": "magnetic ground state among collinear orders", "method": {"name": "r²SCAN", "program": "dft", "known_error": "On metals of V to Ni other than oxides and halides in our tests, it told rightly whether a magnet has a net moment or is an antiferromagnet in 82 of 96, made strong magnets' net moments 14% too large on average, and gave moments to 13 of 22 that have no magnetic order. Its competing phases and elements may have used any of our builds. Put on one zero, their energies agreed within 0.13 meV per atom in nine of ten, but about one magnetic run in fifty ended in another state."}, "notes": ["The moments are spins alone, and a site's is that within a sphere whose radius is about 0.4 of its atom's shortest bond.", "Plain r²SCAN's moments in the antiferromagnetic metals that we tested were about right where the measured ones are large, but 1 to 2 μB too high where those are about 2 μB or less. Plain r²SCAN also gives moments, small or large, to many metals that have no magnetic order."], "structure": {"cell": {"a": 4.659}, "sites": [["La", "1a", 0, 0, 0], ["Mn", "1b", 0.5, 0.5, 0.5], ["Al", "3c", 0, 0.5, 0.5]], "relaxed_in": "r²SCAN", "starting_structure": "a calculated one from the Alexandria database"}, "values": {"magnetic_order": "antiferromagnetic", "kind_of_order_is_decided_in_this_method": true, "net_moment_μB_per_formula_unit": 0.0, "site_moments_μB": {"Mn": [1.71, -1.71]}}, "ground_state": {"method": "r²SCAN", "program": "dft", "energy_above_hull_meV_per_atom": 147}, "notes_on_the_results": {"notes": ["Spins are opposed in all of the Mn–Mn pairs at 4.66 Å and in none at 6.59 Å. The spins form alternating (111) layers, 2.7 Å apart.", "This is the lowest state found from seven collinear starts. With the two compared states relaxed and with the full k-points, this state lies 99 meV per Mn below the state without moments."]}}